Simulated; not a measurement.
{"material": "amorphous SiO₂/largely crystalline HfO₂ with an oxide layer of 75% V and 25% Ti", "family": "dipole layers between amorphous silica and largely crystalline hafnia", "design": {"dopant": "V", "codopant": "Ti", "share": 25}, "added_cations_1e14_per_cm2": {"Ti": 1.81, "V": 5.44}, "method": "Learned potentials made this structure. NEP89 quenched the two films, and PET-MAD relaxed them, and then, with every mass set to 25 u, melted the middle of the stack at 5000 K, held it at 3200 K for 4.5 ps, cooled it to 1400 K in 9 ps and then to 100 K, and relaxed it. r²SCAN at 500 eV (PAW, Γ point, dipole correction) then relaxed it for up to 12 steps, towards 0.12 eV/Å. Atoms tagged 0 stayed where the potentials put them, and those tagged 2 moved as one body. The undoped stacks' and crystalline oxides' values were calculated beforehand in the DFT code, with the same PAW files. A threshold shift is the vacuum step of a blank, which is the same stack with a layer of HfO₂, less this stack's.", "check_against_measurements": "This method missed its check: for six elements, differences between mean shifts were 0.32 V off, where 0.25 was allowed and predicting no change gives 0.44. That supports a large change's direction, and not its size. The other quantities are unchecked. Measured with Ti alone, in other stacks: about +0.25 V for 1 nm of its oxide (Maeng et al., Applied Physics Letters 96, 082905, 2010). No measured shift was compared for V.", "limits": "There is no silicon channel, gate metal or fixed charge, and the layer was put at the interface by hand. The potentials have no explicit long-range electrostatics. PET-MAD's energies favour large dipoles more than r²SCAN's do, so it probably exaggerates differences between layers. The slab's free faces can set its gap. The melt's height is fixed by an assumed volume for each oxide, which the added thickness mostly repeats.", "note": "This is one small glass. Its step scatters from glass to glass by 0.6 to 1.2 V, depending on the layer, so only the mean of many is a prediction. A state's shares are as the DFT code divides it among the atoms, and another division would give other shares.", "zero_of_the_shifts": "The blank only adds HfO₂ to HfO₂, which should shift nothing, yet its vacuum step lies 0.26 ± 0.05 V from that of the stack with no layer, for an unknown cause. So the zero of these shifts is unsure by about that much, and those from the blank were mostly more negative than the measured ones. This layer's mean shift is negative from the blank and positive from the stack with no layer, so the calculation doesn't show which way it moves a threshold.", "threshold_shift_of_all_cells_V": {"mean": -0.222, "standard_error": 0.061, "cells": 125, "mean_from_the_stack_with_no_layer": 0.061}, "r2SCAN": {"vacuum_step_hafnia_less_silica_eV": -0.998, "slab_gap_eV": 2.091, "highest_filled_state_shares": {"O": 0.93, "Si": 0.0, "Hf": 0.06, "V": 0.0, "Ti": 0.0}, "lowest_empty_state_shares": {"O": 0.27, "Si": 0.01, "Hf": 0.02, "V": 0.65, "Ti": 0.05}, "threshold_shift_V": -0.057, "largest_force_left_eV_per_angstrom": 0.098, "dopants": {"Ti": {"effective_coordination_number": 4.79, "oxygen_bond_angstrom": 1.905, "share_of_its_oxygens_on_Si": 0.09, "share_of_its_oxygens_on_Hf": 0.55}, "V": {"effective_coordination_number": 3.59, "oxygen_bond_angstrom": 1.697, "share_of_its_oxygens_on_Si": 0.21, "share_of_its_oxygens_on_Hf": 0.5}}, "Si_O_Si_bridges": 45, "oxygens_on_one_Si": 6, "O_O_bonds": 0}, "structure_from_the_learned_potentials": {"cell_angstrom": [10.5, 10.5, 30.0], "elements": "O Si O O O Si Si Si Si O O Si O O Si O O Si O O O Si O O O O O Si Si Si O O O O O Si O Si O Si O O O Si Si O O O Si Si O O Si O Si O O O O O O Si O O Si O O O O O O Si Hf O O Hf O Hf O Hf O O Hf O Hf O O O O O Hf Hf Hf O O Hf O O O Hf O Hf O Hf O O O O Hf Hf Hf Hf O Hf O O O Hf O O O O O Hf O Hf O O O O Hf O O O O Hf O O O O O Hf O O O O O O O V V O O O O O Ti Ti O O V O V O O V O V O O O", "tags": "000101101000011110101101111000110100010111000001100111101000011001010111222211211122221111112221221122221111221112222112212122111112211121222211111111111111111111111111111", "positions_angstrom": [[9.705, 2.914, 5.39], [5.353, 4.503, 6.801], [2.316, 9.972, 5.915], [5.908, 3.65, 10.718], [0.91, 6.389, 7.731], [8.501, 2.885, 13.516], [4.717, 10.478, 11.819], [0.956, 6.766, 6.132], [9.542, 9.336, 11.265], [6.154, 0.969, 7.997], [7.594, 1.298, 5.828], [10.492, 2.656, 8.541], [0.578, 3.699, 7.445], [8.61, 8.224, 10.511], [4.49, 2.806, 10.874], [2.114, 6.553, 10.553], [2.034, 10.225, 10.356], [9.18, 1.547, 6.167], [5.192, 10.165, 10.281], [6.654, 5.392, 6.422], [4.431, 5.978, 19.053], [1.855, 9.867, 11.924], [1.204, 1.643, 8.918], [9.706, 1.824, 13.924], [6.481, 10.447, 17.133], [4.498, 1.597, 11.977], [8.875, 3.864, 12.278], [7.882, 5.614, 7.427], [3.874, 9.891, 6.452], [2.011, 6.292, 8.916], [8.036, 3.725, 14.822], [6.651, 6.196, 10.205], [5.508, 2.968, 6.284], [6.972, 5.413, 17.132], [10.183, 0.298, 5.817], [0.75, 9.684, 6.38], [4.953, 0.424, 5.749], [8.123, 6.851, 9.793], [9.308, 1.839, 7.765], [2.15, 4.855, 10.809], [9.958, 10.448, 10.15], [2.524, 9.371, 16.957], [0.666, 5.363, 5.308], [6.073, 1.426, 6.431], [3.725, 6.947, 6.614], [9.153, 5.271, 6.583], [5.13, 4.514, 8.422], [2.061, 4.649, 9.201], [9.789, 4.394, 11.046], [10.303, 4.247, 6.124], [4.221, 5.457, 6.156], [9.858, 3.276, 9.88], [0.86, 0.121, 9.324], [7.375, 10.296, 14.785], [6.304, 4.71, 9.556], [3.804, 10.355, 8.016], [7.387, 1.794, 13.01], [2.442, 7.147, 5.678], [4.506, 8.368, 6.377], [0.769, 9.697, 8.014], [0.193, 8.203, 5.915], [5.953, 10.223, 15.591], [5.983, 10.036, 12.71], [7.91, 7.113, 8.078], [4.909, 0.551, 8.966], [0.5, 8.907, 11.953], [7.689, 4.542, 8.648], [4.278, 1.984, 9.488], [3.37, 6.848, 8.21], [3.425, 9.582, 12.304], [9.261, 5.795, 10.382], [7.386, 0.181, 13.185], [0.904, 6.502, 24.253], [0.896, 2.499, 22.685], [0.904, 5.025, 22.869], [4.402, 1.248, 24.265], [7.242, 8.341, 18.781], [2.637, 10.112, 19.289], [2.654, 5.351, 24.685], [0.864, 2.113, 20.599], [6.141, 6.343, 20.851], [9.427, 9.931, 17.191], [6.152, 3.911, 23.159], [6.154, 0.099, 24.692], [0.901, 1.244, 24.265], [7.9, 10.278, 22.871], [6.196, 3.627, 21.021], [4.42, 3.536, 19.129], [2.71, 8.899, 20.944], [0.907, 3.398, 19.016], [6.147, 4.847, 19.395], [4.412, 2.181, 20.575], [7.903, 6.5, 24.256], [4.399, 7.748, 22.678], [0.902, 10.28, 22.864], [9.716, 4.866, 19.353], [2.651, 2.541, 24.64], [7.898, 2.501, 22.68], [3.551, 6.894, 16.687], [0.492, 8.621, 16.93], [6.155, 7.791, 24.633], [7.902, 1.249, 24.264], [4.403, 10.276, 22.876], [2.652, 3.909, 23.164], [1.322, 1.011, 18.553], [2.606, 1.052, 20.783], [2.64, 3.637, 21.005], [9.709, 6.294, 20.848], [6.152, 9.162, 23.161], [9.651, 9.165, 23.15], [6.118, 10.107, 19.342], [2.692, 4.878, 19.362], [6.226, 1.114, 20.741], [4.403, 6.495, 24.26], [2.646, 7.794, 24.63], [9.645, 2.545, 24.641], [7.898, 7.75, 22.67], [0.833, 7.506, 20.542], [2.662, 6.366, 20.805], [9.653, 5.356, 24.683], [4.402, 5.024, 22.87], [9.661, 3.651, 20.998], [9.653, 7.796, 24.62], [4.414, 7.397, 20.565], [4.399, 2.497, 22.68], [2.651, 9.162, 23.156], [1.08, 8.715, 18.889], [1.238, 1.791, 15.65], [1.997, 4.366, 17.08], [6.074, 8.914, 20.982], [7.998, 7.497, 20.623], [9.654, 0.101, 24.681], [6.153, 5.349, 24.684], [9.608, 8.757, 21.009], [7.407, 7.819, 16.108], [8.018, 2.193, 20.569], [2.648, 0.099, 24.684], [7.95, 5.959, 19.242], [7.902, 5.028, 22.868], [0.905, 7.75, 22.667], [6.149, 2.542, 24.634], [9.65, 3.913, 23.164], [7.931, 3.488, 18.944], [9.699, 1.141, 20.741], [7.918, 0.677, 19.014], [0.941, 5.968, 19.063], [8.635, 9.987, 12.438], [8.807, 2.001, 16.773], [0.326, 9.85, 15.094], [0.658, 5.2, 16.235], [7.804, 7.151, 17.49], [5.035, 0.96, 15.11], [0.802, 4.538, 11.635], [9.484, 7.365, 17.644], [3.396, 2.121, 17.112], [0.888, 6.923, 15.99], [7.844, 3.864, 16.654], [1.672, 2.419, 17.364], [5.028, 8.899, 15.651], [4.363, 3.624, 14.977], [3.95, 8.381, 16.965], [3.38, 3.928, 11.319], [4.748, 2.491, 15.999], [9.654, 4.657, 17.143], [6.221, 2.882, 16.835], [8.243, 0.56, 17.332], [0.499, 4.546, 14.81], [0.559, 0.853, 14.417], [4.384, 8.651, 18.76], [4.411, 0.639, 19.097], [1.494, 0.609, 12.948]]}, "structure_after_r2SCAN": {"cell_angstrom": [10.5, 10.5, 30.0], "elements": "O Si O O O Si Si Si Si O O Si O O Si O O Si O O O Si O O O O O Si Si Si O O O O O Si O Si O Si O O O Si Si O O O Si Si O O Si O Si O O O O O O Si O O Si O O O O O O Si Hf O O Hf O Hf O Hf O O Hf O Hf O O O O O Hf Hf Hf O O Hf O O O Hf O Hf O Hf O O O O Hf Hf Hf Hf O Hf O O O Hf O O O O O Hf O Hf O O O O Hf O O O O Hf O O O O O Hf O O O O O O O V V O O O O O Ti Ti O O V O V O O V O V O O O", "tags": "000101101000011110101101111000110100010111000001100111101000011001010111222211211122221111112221221122221111221112222112212122111112211121222211111111111111111111111111111", "positions_angstrom": [[9.705, 2.914, 5.39], [5.353, 4.503, 6.801], [2.316, 9.972, 5.915], [5.915, 3.651, 10.709], [0.91, 6.389, 7.731], [8.541, 2.925, 13.421], [4.767, 10.479, 11.814], [0.956, 6.766, 6.132], [9.6, 9.329, 11.255], [6.154, 0.969, 7.997], [7.594, 1.298, 5.828], [10.492, 2.656, 8.541], [0.578, 3.699, 7.445], [8.646, 8.231, 10.508], [4.504, 2.804, 10.872], [2.127, 6.554, 10.548], [2.093, 10.19, 10.301], [9.18, 1.547, 6.167], [5.222, 10.166, 10.271], [6.654, 5.392, 6.422], [4.546, 6.054, 18.887], [1.917, 9.859, 11.873], [1.204, 1.643, 8.918], [9.78, 1.898, 13.794], [6.531, 10.526, 17.029], [4.533, 1.595, 11.975], [8.861, 3.941, 12.208], [7.882, 5.614, 7.427], [3.874, 9.891, 6.452], [2.011, 6.292, 8.916], [8.097, 3.754, 14.727], [6.682, 6.198, 10.207], [5.508, 2.968, 6.284], [7.1, 5.482, 16.984], [10.183, 0.298, 5.817], [0.75, 9.684, 6.38], [4.953, 0.424, 5.749], [8.145, 6.867, 9.78], [9.308, 1.839, 7.765], [2.17, 4.859, 10.802], [10.004, 10.454, 10.155], [2.618, 9.441, 16.784], [0.666, 5.363, 5.308], [6.073, 1.426, 6.431], [3.725, 6.947, 6.614], [9.153, 5.271, 6.583], [5.13, 4.514, 8.422], [2.082, 4.65, 9.193], [9.81, 4.429, 11.001], [10.303, 4.247, 6.124], [4.221, 5.457, 6.156], [9.864, 3.285, 9.866], [0.893, 0.12, 9.314], [7.471, 10.41, 14.738], [6.309, 4.716, 9.556], [3.804, 10.355, 8.016], [7.451, 1.822, 12.892], [2.442, 7.147, 5.678], [4.506, 8.368, 6.377], [0.769, 9.697, 8.014], [0.193, 8.203, 5.915], [6.015, 10.309, 15.488], [6.056, 10.052, 12.682], [7.91, 7.113, 8.078], [4.909, 0.551, 8.966], [0.564, 8.894, 11.923], [7.689, 4.542, 8.648], [4.269, 1.975, 9.494], [3.37, 6.848, 8.21], [3.477, 9.574, 12.283], [9.314, 5.825, 10.315], [7.461, 0.218, 13.123], [1.023, 6.538, 24.096], [1.014, 2.535, 22.528], [1.022, 5.061, 22.712], [4.521, 1.284, 24.108], [7.364, 8.41, 18.637], [2.742, 10.177, 19.141], [2.772, 5.387, 24.528], [0.969, 2.171, 20.448], [6.252, 6.388, 20.701], [9.511, 9.986, 17.039], [6.27, 3.947, 23.002], [6.272, 0.135, 24.535], [1.019, 1.28, 24.108], [8.018, 10.314, 22.714], [6.328, 3.675, 20.858], [4.543, 3.601, 18.99], [2.833, 8.942, 20.783], [1.019, 3.466, 18.869], [6.258, 4.92, 19.254], [4.519, 2.233, 20.422], [8.021, 6.536, 24.099], [4.517, 7.784, 22.521], [1.021, 10.316, 22.707], [9.836, 4.929, 19.193], [2.769, 2.577, 24.483], [8.016, 2.537, 22.523], [3.64, 6.962, 16.512], [0.592, 8.689, 16.782], [6.273, 7.827, 24.476], [8.02, 1.285, 24.107], [4.522, 10.312, 22.72], [2.771, 3.945, 23.007], [1.435, 1.082, 18.389], [2.704, 1.098, 20.634], [2.752, 3.68, 20.845], [9.834, 6.342, 20.687], [6.27, 9.198, 23.004], [9.77, 9.201, 22.993], [6.226, 10.171, 19.2], [2.81, 4.943, 19.212], [6.347, 1.168, 20.59], [4.521, 6.531, 24.103], [2.764, 7.83, 24.474], [9.763, 2.581, 24.484], [8.016, 7.786, 22.514], [0.953, 7.558, 20.383], [2.779, 6.407, 20.652], [9.772, 5.392, 24.526], [4.52, 5.06, 22.713], [9.768, 3.701, 20.834], [9.771, 7.832, 24.464], [4.527, 7.453, 20.411], [4.517, 2.533, 22.523], [2.769, 9.198, 22.999], [1.189, 8.775, 18.732], [1.355, 1.883, 15.493], [2.112, 4.44, 16.935], [6.175, 8.958, 20.827], [8.121, 7.554, 20.469], [9.772, 0.137, 24.524], [6.271, 5.385, 24.527], [9.724, 8.803, 20.838], [7.451, 7.914, 15.979], [8.136, 2.247, 20.411], [2.766, 0.135, 24.527], [8.072, 6.031, 19.09], [8.02, 5.064, 22.711], [1.023, 7.786, 22.51], [6.268, 2.578, 24.478], [9.769, 3.949, 23.007], [8.05, 3.554, 18.763], [9.81, 1.19, 20.574], [8.026, 0.761, 18.836], [1.058, 6.042, 18.897], [8.71, 9.99, 12.424], [8.946, 2.057, 16.638], [0.396, 9.945, 14.951], [0.784, 5.284, 16.086], [7.891, 7.22, 17.338], [5.12, 1.06, 14.989], [0.815, 4.543, 11.608], [9.577, 7.427, 17.442], [3.503, 2.194, 16.988], [1.016, 7.004, 15.839], [7.956, 3.908, 16.566], [1.774, 2.498, 17.222], [5.096, 8.988, 15.478], [4.45, 3.707, 14.849], [4.039, 8.45, 16.801], [3.398, 3.934, 11.313], [4.84, 2.584, 15.88], [9.784, 4.722, 16.981], [6.319, 2.95, 16.712], [8.326, 0.618, 17.156], [0.634, 4.62, 14.662], [0.647, 0.943, 14.283], [4.485, 8.714, 18.585], [4.514, 0.701, 18.964], [1.558, 0.673, 12.804]]}, "run_times": ["melt and quench of 2 cells with the learned potential PET-MAD, 64 runs (171 atoms): 2,806 to 5,474 s each on 4 vCPUs (AMD EPYC, Intel Xeon).", "r²SCAN relaxation, 127 runs (171 atoms): 115 to 875 s each on 16 vCPUs (AMD EPYC, Intel Xeon).", "HSE06 single point, 4 runs (171 atoms): 516 to 1,240 s each on 16 vCPUs (AMD EPYC, Intel Xeon)."]}